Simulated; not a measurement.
{"formula": "Sr3Zn2In4", "space_group": "C2/m", "property": "surface energy and work function", "of": {"face": "(1 0 0)", "terminations": ["Sr, with In at 1.07 Å beneath it as cut", "In, with Sr at 0.48 Å beneath it as cut"]}, "method": {"name": "r²SCAN on a slab", "program": "dft", "known_error": "In our r²SCAN tests, work functions were 0.2 eV too low on average and up to 0.7 (37 faces of 16 crystals), and five elements' mean surface energies within 21% of measurement; compounds' are untested."}, "notes": ["The surface stress is rough: in our test on one face of a metal, it went from 0.8 to 1.9 N/m with the mesh and the thickness.", "The cut breaks 17.5 Sr–In (3.50 to 3.74 Å), 8.8 Sr–Zn (3.50 to 3.95 Å), 2.2 In–In (3.10 Å) and 2.2 Sr–Sr (3.99 Å) bonds per nm², for the two new faces together.", "The slab's two sides differ, so its energy and stress are their means, and any pair of numbers is in the order of the terminations.", "The slab is bare and stoichiometric. A learned potential (PET-OMat) chose its cut and starting positions, from which r²SCAN relaxed it, with its middle held. A reconstruction may have been missed, and no other thickness was tried."], "caution": "The crystal's structure or ground state is in some doubt; see the notes after the results.", "values": {"mean_surface_energy_J_per_m2": 0.65, "work_function_eV": [2.1, 3.38], "mean_tensile_surface_stress_averaged_over_directions_N_per_m": 0.0, "outer_atoms_move_out_from_slab_middle_A": [{"Sr": -0.3}, {"In": -0.31}]}, "structure": {"cell": {"a": 11.775, "b": 4.848, "c": 9.413, "beta": 106.59}, "sites": [["Sr", "2a", 0, 0, 0], ["Sr", "4i", 0.362, 0, 0.318], ["Zn", "4i", 0.3389, 0, 0.6728], ["In", "4i", 0.095, 0, 0.4149], ["In", "4i", 0.276, 0, 0.9293]], "relaxed_in": "r²SCAN", "starting_structure": "a calculated one from the Alexandria database", "slab": {"atoms": 27, "thickness_A": 16.9, "surface_cell": {"a": 4.85, "b": 9.41, "gamma": 90.0}}}, "ground_state": {"method": "r²SCAN", "program": "dft", "energy_above_hull_meV_per_atom": 27, "magnetic_order": "none"}, "notes_on_the_results": {"notes": ["Another cut of this face gives 0.64 J/m².", "The remaining notes are on the crystal's structure and ground state.", "Started from a learned potential's guess instead, DFT relaxes the crystal into another form, with space group C2/m and 28.00 Å³ per atom, which is 15 meV per atom lower.", "Another structure of this formula, one from Alexandria in space group C2/m too but with its atoms arranged differently, lies 15 meV per atom below the crystal."]}, "run_times": {"this_property": ["The learned potential PET-OMat, first guess at the structure, which DFT may not use (9 atoms): 8 s on 4 vCPUs (AMD EPYC).", "The learned potential PET-OMat, screening and relaxations of candidate slabs, 3 runs (at most 112 atoms): from 40 s (1 face) to 6.3 min (15 faces) on 16 vCPUs (AMD EPYC), summing to 8.0 min.", "r²SCAN relaxation in a fixed cell, 4 runs (cell with vacuum): from 44 s (45 atoms, 16 k-points, 6 steps) to 2.1 min (54 atoms, 16 k-points, 6 steps) on 16 vCPUs, summing to 4.6 min.", "r²SCAN single point, 8 runs: from 15 s (9 atoms, 1,152 k-points) to 1.8 min (27 atoms, 72 k-points, cell with vacuum) on 16 vCPUs, summing to 7.1 min.", "Together these used 5.3 vCPU-hours.", "These runs were for 4 cuts of its faces together."]}}